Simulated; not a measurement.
{"defect": "Hf in place of Ga", "place": "0.2 Å into the amorphous InGa₃Zn₂O₈ from interface 1, amorphous InGa₃Zn₂O₈ under amorphous Al₂O₃", "stack": "amorphous Al₂O₃ on amorphous InGa₃Zn₂O₈", "series": ["an impurity on one Ga site of amorphous InGa₃Zn₂O₈ (at atom Ga14) in a stack of amorphous Al₂O₃ on amorphous InGa₃Zn₂O₈, by its element"], "model": "The clean cell has 270 atoms and is 11.0 × 11.0 Å in the plane. It repeats 14 Å of amorphous InGa₃Zn₂O₈ and 11 Å of amorphous Al₂O₃, with no vacuum. The periodic stack has 14 Å of amorphous InGa₃Zn₂O₈ and 11 Å of amorphous Al₂O₃, with two abrupt interfaces and no hydrogen. Both glasses were melted and quenched together, with walls to keep their cations from mixing, on the learned potential NEP89, and then annealed on the learned potential PET-MAD, while a restraint kept the layers from polarising along the normal. This one was chosen from 8 that r²SCAN relaxed, by their energies, gaps, built-in fields and odd coordinations. It was quenched as InGaZnO₄, and Ga then replaced half of the In, evenly in depth and on the sites with fewer neighbours. r²SCAN aged it by keeping whichever of 1022 local disturbances lowered it, and relaxed its atoms and its period at a fixed area. The glass rearranged on that replacement, with atoms moving by up to 2.2 Å, so a site may have other neighbours than in the InGaZnO₄ stack. It is one model of many possible local structures.", "method": "Plane-wave PAW DFT in our DFT code, with waves that fade out about a cutoff of 510 eV and end at 561, the one k-point (¼, ¼, ¼) and 0.01 eV of Gaussian smearing. The meta-GGA r²SCAN and the screened hybrid HSE06 each relaxed all the atoms, at a fixed lattice. The learned potential PET-MAD, which knows no charge, relaxed 46 starts near this site and proposed 14 forms. Rough neutral single points, and then the relaxed states' orbitals, suggested which charges could be stable with the Fermi level between about 0.0 and 4.5 eV on HSE06's scale below. No charge past ±4 was tried, nor past ±2 in a cell that differs from the clean one only by an O atom or an added H. r²SCAN relaxed the likeliest forms, and some that were built by rule, with the charge +1 or 0. In each charge that it held, it also relaxed any new form among the lowest two that another learned potential found from those forms and 32 or more distortions. That search had two rounds, whose starts and forms are counted together, repeats included. The second had more and other distortions, and handed up to twice as many forms to r²SCAN. HSE06 relaxed the lowest of them and further starts, with the charge +1 or 0. Each charge's lowest state was then solved again, in every functional, with a free spin and a search for lower electronic states. A charge counts only if it stays at the defect. Its periodic images are removed by this study's own solution of Komsa and Pasquarello's model, with a Gaussian charge and a fitted dipole between layers of calculated permittivity, lined up at the far atoms. As a check, HSE06 relaxed each state again in a cell of twice the area, without that search. A layer's band edges are calculated apart, in the same functional on a k-mesh, and lined up by the potential at its inner atoms. They are the bulk material's, and lack a thin layer's confinement, though a monolayer's are those of the lone sheet. A crystal's have r²SCAN's shift from spin–orbit coupling, which nothing else has, and a glass's lie in the tails of its bands. No energy has vibrations or temperature.", "known_errors": "Against 10 measured levels of dangling bonds at Si and SiC under SiO₂, HSE06 was 0.58 eV off on average (28% of the gap). That failed our check, as it did no better between like cases than predicting no change. On Si its +1/0 levels were on average 0.31 eV too low (28%), and its 0/−1 levels 0.13 eV too high (12%). On SiC those of a C adatom over a second-layer C, which may not be the measured centre, were 2.01 eV too high (62%). Against 46 measured levels of main-group defects in bulk crystals, placed in the middle of such stacks' channels, HSE06 gave a value for 43, and was 0.13 eV off on average (7% of the gap). That missed our marks, but beat predicting no change between like cases. Against 24 measured levels of transition metals placed likewise, HSE06 was 0.18 eV off on average (13% of the gap). That passed our check. Against 9 measured levels in insulators, which are less surely assigned, HSE06 gave a value for 7, and was 0.54 eV off on average (8% of the insulator's calculated gap), mostly too low. That missed our marks, but beat predicting no change between like cases. Against 36 measured valence offsets at insulators, HSE06 was 0.73 eV off on average (36% of their size), mostly too low. That missed our marks, but beat predicting no change between like cases. HSE06's isotropic hyperfine couplings were a median of 22% from 9 measured ones. That missed our marks, but beat predicting no change between like cases. A 4×4 k-mesh moved r²SCAN's formation energies of seven defects by up to 0.03 eV (about 1%) in a stack on Si that is 12 Å wide, and a Si vacancy's by 0.18 eV (about 5%) in one of 11 Å. The search for forms had one round unless the method says two, and it can miss a lower one, above all in a glass. After one round, a harder search put some charge over 0.1 eV lower in r²SCAN in 18 of 70 random defects, by 0.55 eV on average (19% of those formation energies) and up to 1.3. After two, a third round did so in 8 of 50 others, by 0.47 eV on average (23% of those formation energies) and up to 1.0. A state with fewer than two unpaired electrons had our DFT code's light search for lower electronic states, and its standard one lowered none of 180 such states. In 139 defects, VASP's r²SCAN levels on the same structures differed by 0.02 eV on average (0.8% of the first layer's HSE06 gap).", "notes": ["None of the other charges that were tried gave HSE06 a deep level in that range. This cell can't show a shallow level.", "In HSE06 the valence band of amorphous Al₂O₃ reaches into the gap of amorphous InGa₃Zn₂O₈, to 0.26 eV, so a level or a Fermi level under that lies in that band."], "conventions": "Edges, levels and orbitals count from each functional's own valence edge of amorphous InGa₃Zn₂O₈, where that layer comes nearest to the defect. A formation energy has the Fermi level there, and exchanges atoms with hcp Hf and α-Ga. A solid element has its r²SCAN structure, a dense k-mesh, and no spin unless it's Cr, Mn, Fe, Co or Ni. A hybrid's energy for a metal is a doubtful zero, as the program often warned there of an unstable state, and its search lowered Co and Ni by 0.1 to 0.3 eV an atom. Atoms keep their numbers in the clean stack. The near atoms' places count from the defect's centre, with z across the layers. Each is at its periodic image nearest that, so a bond may cross the cell's edge. An IAO charge is an atom's charge in our DFT code's intrinsic atomic orbitals.", "the_site_in_the_clean_stack_in_HSE06": {"atoms": [{"atom": "Ga14", "bonds_angstrom": ["O 1.817", "O 1.869", "O 1.892", "O 1.929"], "bond_angles_degrees": [89.9, 94.5, 99.4, 109.6, 129.8, 138.6], "iao_charge": 1.12}]}, "band_edges_eV": {"HSE06": {"amorphous InGa₃Zn₂O₈": {"valence": 0.0, "conduction": 2.86}, "amorphous Al₂O₃": {"valence": 0.26, "conduction": 5.7}}, "HISS": {"amorphous InGa₃Zn₂O₈": {"valence": 0.0, "conduction": 3.81}, "amorphous Al₂O₃": {"valence": 0.2, "conduction": 6.7}}, "TASK": {"amorphous InGa₃Zn₂O₈": {"valence": 0.0, "conduction": 2.71}, "amorphous Al₂O₃": {"valence": 0.15, "conduction": 6.27}}, "r²SCAN": {"amorphous InGa₃Zn₂O₈": {"valence": 0.0, "conduction": 1.71}, "amorphous Al₂O₃": {"valence": 0.19, "conduction": 4.57}}}, "lowest held charges as the Fermi level rises through the gap of amorphous InGa₃Zn₂O₈": {"HSE06": ["+1"], "HISS": ["+1"], "TASK": ["+1"], "r²SCAN": ["+1"]}, "charge_states": [{"charge": "+1", "formation_energy_eV": {"HSE06": -7.03, "HISS": -7.81, "r²SCAN": -6.25}, "in_HSE06": {"net_spin_moment_mu_B": 0, "atoms": [{"atom": "Hf271", "bonds_angstrom": {"O264": 1.942, "O84": 1.995, "O138": 1.997, "O260": 2.066, "O115": 2.349, "O62": 2.608}, "iao_charge": 1.6}], "new_bonds_angstrom": {"O62–Hf271": 2.61, "O84–Hf271": 1.99, "O115–Hf271": 2.35, "O138–Hf271": 2.0, "O260–Hf271": 2.07, "O264–Hf271": 1.94}, "largest_move_of_a_host_atom_angstrom": {"within 5 Å": 0.34, "beyond": 0.12}, "included_correction_for_periodic_images_eV": 0.11, "near_atoms_angstrom": {"Hf271": [0.0, 0.0, 0.0], "O264": [-0.42, 1.89, 0.11], "O84": [1.76, -0.31, -0.89], "O138": [-0.87, -1.23, -1.31], "O260": [-1.4, -0.55, 1.42], "O115": [1.06, 0.08, 2.1], "O62": [0.42, -2.38, 0.97], "Zn59": [0.9, -1.84, -2.16], "Al157": [-0.56, 0.05, 3.05], "Al182": [1.72, -1.66, 2.02], "Al178": [-0.57, 2.75, 1.64], "Al192": [-1.21, -2.36, 1.92], "O225": [2.63, 1.9, 0.67], "Ga7": [3.01, 1.09, -0.96], "O262": [-1.32, 1.67, 2.78], "Al180": [-3.32, -0.64, 1.02], "O268": [-3.48, -0.68, -0.81]}}, "change of HSE06's formation energy in a cell of twice the area, eV": -0.02}], "charges_tried_and_not_held": {"HSE06": {"0": "an electron lay in the stack's own empty states, wholly or in part"}, "r²SCAN": {"0": "an electron lay in the stack's own empty states, wholly or in part"}}, "agreement_of_the_functionals": {"formation_energies_of_one_sign": "1 of 1"}, "run_times": ["r²SCAN relaxation in our DFT code, 9 runs (270 atoms): 85 to 717 s each on 16 vCPUs (AMD EPYC, Intel Xeon).", "search of the defect's forms with the learned potential PET-MAD, 2 runs (270 atoms): 310 to 418 s each on 16 vCPUs (AMD EPYC).", "r²SCAN single point with a search for lower states in our DFT code, 2 runs (270 atoms): 137 to 334 s each on 16 vCPUs (AMD EPYC, Intel Xeon).", "r²SCAN rough single points on the proposed forms in our DFT code, 2 runs (270 atoms): 145 to 242 s each on 16 vCPUs (AMD EPYC, Intel Xeon).", "relaxations with a learned potential, and not DFT, 2 runs (270 atoms): 10 to 16 s each on one shared H100.", "HSE06 relaxation in our DFT code, 2 runs (270 to 540 atoms): 25 to 29 s each on one H200.", "HSE06 single point with a search for lower states in our DFT code, 2 runs (270 atoms): 588 to 1,176 s each on 32 vCPUs (AMD EPYC).", "HSE06 relaxation in our DFT code (270 atoms): 486 s on 16 vCPUs (AMD EPYC).", "HSE06 relaxation in our DFT code (270 atoms): 623 s on 32 vCPUs (AMD EPYC).", "HISS single point with a search for lower states in our DFT code, 2 runs (270 atoms): 559 to 1,429 s each on 32 vCPUs (AMD EPYC, Intel Xeon).", "TASK single point with a search for lower states in our DFT code, 2 runs (270 atoms): 145 to 188 s each on 16 vCPUs (AMD EPYC).", "HSE06 relaxation in our DFT code (540 atoms): 53 s on one H100."]}